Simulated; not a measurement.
{"formula": "ZnGeAs2", "space_group": "I-42d", "property": "sound speeds, the Debye temperature, and rough estimates of the thermal conductivity", "method": {"name": "Christoffel's equation for sound, starting from the crystal as relaxed in r²SCAN", "program": "dft", "run_in": "r²SCAN", "by_quantity": ["Debye temperature, longitudinal speed of sound, transverse speed of sound: r²SCAN, from the elastic constants"], "in_general": "The elastic constants, from strained cells in the ground state's own method, give the speeds and the Debye temperature. Cahill's model gives the conductivity of a glass, and Slack's formula a rough one for the crystal, with no scattering calculated and the anharmonicity guessed from Poisson's ratio. In our test on 51 measured crystals, with r²SCAN's elastic constants, Slack's was typically off by a factor of 2.6, either way. The ground state's own program gives the stresses. Our own scripts fit the elastic constants to them, and apply the published formulas."}, "values": {"longitudinal_sound_speed_of_a_polycrystal_in_km/s": 4.92, "shear_sound_speed_of_a_polycrystal_in_km/s": 2.88, "Debye_mean_of_the_sound_speeds_in_km/s": 3.17, "highest_sound_speed_in_any_direction_in_km/s": 5.24, "lowest_sound_speed_in_any_direction_in_km/s": 2.38, "acoustic_impedance_of_a_polycrystal_in_MRayl": 26.1, "Debye_temperature_from_the_elastic_constants_in_K": 334, "least_lattice_thermal_conductivity_at_300_K_by_Cahill's_model_in_W/(m_K)": 0.69, "lattice_thermal_conductivity_at_300_K_by_Slack's_formula_in_W/(m_K)": 9.7}, "structure": {"cell": {"a": 5.672, "c": 11.203}, "sites": [["Zn", "4a", 0, 0, 0], ["Ge", "4b", 0, 0, 0.5], ["As", "8d", 0.2509, 0.25, 0.125]], "relaxed_in": "r²SCAN", "starting_structure": "a measured one from the Crystallography Open Database"}, "notes_on_the_results": {"notes": ["Sound, from the elastic constants by the DFT code's r²SCAN: in a polycrystal 4.92 km/s lengthwise and 2.88 in shear, from a bulk modulus of 69.8 GPa, a shear modulus of 44.0 GPa and a density of 5.30 g/cm³. Its acoustic impedance is 26.1 MRayl.", "The three waves' speeds in km/s are 4.56, 3.28 and 3.25 along a; 4.54, 3.28 and 3.28 along c. Over all directions they range from 2.38 to 5.24.", "Debye temperature: 334 K, from a mean speed of 3.17 km/s, which is over the single crystal's directions and weights the slowest waves most.", "Cahill's model gives 0.69 W/(m K) at 300 K for the conductivity that its lattice would have as a glass, which is roughly the least that it could have.", "Slack's formula gives 9.7 W/(m K) at 300 K, for 8 atoms in the primitive cell and a Grüneisen parameter of 1.45, which is only guessed from Poisson's ratio, 0.24. No scattering of phonons was calculated."]}, "run_times": {"this_calculation": ["r²SCAN relaxation in a fixed cell for the elastic constants, 4 runs (8 atoms, 288 k-points): from 37 s (5 steps) to 65 s (4 steps) on 16 vCPUs, summing to 3.2 min."]}}